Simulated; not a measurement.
{"formula": "TlAlSe2", "space_group": "I4/mcm", "property": "band gap", "method": {"name": "HSE06, without phonons or spin–orbit coupling, but for the values that name the coupling", "program": "dft", "known_error": "In our tests on 56 compounds of Tl, Pb or Bi, HSE06 without spin–orbit coupling missed the measured gap by 0.5 eV on average, and was usually too wide."}, "notes": ["HSE06's band edges were sought on its k-mesh, at points where the ground state's bands lie at or near their edges, and where its own levels pointed to a narrower gap. So a place that symmetry doesn't fix is usually taken from those bands, and is only rough.", "The change that spin–orbit coupling makes to the gap is from HSE06 made self-consistent with it.", "In our tests on 16 gaps under 4 eV, HSE06 with the coupling was 0.2 eV narrower than measured on average, and it can be 1 eV narrower in an ionic crystal.", "Coordinates of k are in the reciprocal axes of the conventional cell.", "The remaining notes are on the crystal's structure and ground state.", "The measured crystal that matches it was made under high pressure, and may be only metastable at normal pressure."], "values": {"band_gap_eV": 0.98, "gap_type": "indirect", "valence_top_at": "near k = (0, 0, 0.7)", "conduction_bottom_at": "zone-boundary point k = (1, 0, 0)", "least_direct_gap_eV": 1.02, "least_direct_gap_at": "zone-boundary point k = (1, 0, 0)", "band_gap_with_spin_orbit_eV": 0.79, "least_direct_gap_with_spin_orbit_eV": 0.83}, "structure": {"cell": {"a": 8.073, "c": 6.348}, "sites": [["Tl", "4a", 0, 0, 0.25], ["Al", "4b", 0, 0.5, 0.25], ["Se", "8h", 0.1593, 0.6593, 0]], "relaxed_in": "r²SCAN+rVV10", "starting_structure": "a calculated one from the Materials Project"}, "ground_state": {"method": "r²SCAN+rVV10", "program": "dft", "energy_above_hull_meV_per_atom": 0, "band_gap_eV": 0.81, "band_gap_with_spin_orbit_eV": 0.61, "magnetic_order": "none"}, "notes_on_the_results": {"notes": ["At their nearest, the two edges' k-points lie 0.30 Å⁻¹ apart."]}, "run_times": {"this_property": ["HSE06 single point with band energies, 2 runs (8 atoms): 10 s (3×3×3 k-mesh, bands at 2 k-points) and 28 s (5×5×5 k-mesh, bands at 3 k-points) on 16 vCPUs (AMD EPYC).", "HSE06+SOC single point with band energies (8 atoms, 3×3×3 k-mesh, bands at 2 k-points): 54 s on 16 vCPUs (AMD EPYC).", "Together these used 25 vCPU-minutes."]}}